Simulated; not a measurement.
{"reaction": "[RuF₃(H₂O)₃]⁺ + e⁻ ⇌ [RuF₃(H₂O)₃]", "what": "Reduction of Ru(IV) with 3 × fluoride, at a net charge of +1, to Ru(III), with no proton", "ligand": {"name": "fluoride", "as_a_neutral_molecule": "HF", "SMILES_without_its_movable_protons,_and_with_its_donors_numbered": "[F-:1]"}, "about": "An equilibrium in water at 25 °C and infinite dilution, of the sort that decides what wet etches, cleans and polishes dissolve and keep in solution. A complex here has one central atom, and is given in its lowest form found, with whatever number of bound waters that has. Ions and ligands are crossed to fill series, so many of these species would really precipitate, polymerise or react further, or form too slowly to be seen, and none of that is considered.", "series": ["Reduction of M(IV) with 3 × fluoride, at a net charge of +1, to M(III), with no proton", "Reduction of Ru(IV) with 3 × L, at a net charge of +1, to Ru(III), with no proton", "Reduction of Ru(IV) with n × fluoride, at a net charge of +1, to Ru(III), with no proton", "Reduction of Ru(IV) with 3 × fluoride, at a net charge of q, to Ru(III), with no proton"], "method": {"solvent": "There are two models of the water, both inside a continuum. The fuller one gives each solute 12 explicit outer waters, beyond any that are bound to its centre. The other has no outer waters. The continuum has no hydrogen bonds, and hydrates small or highly charged ions too weakly, so without outer waters a reaction that neutralises charge is often too favourable by many powers of ten.", "structures": "The learned potential OrbMol-v2, with a cheap continuum and corrections from DFT, searched the number of bound waters, the donors, the protons' places, the shape and the conformation. The lowest forms were then relaxed in B3LYP-D4 by PySCF, in C-PCM water with SMD's radii, with def2-SVP on H to F, def2-TZVP on heavier atoms (less the main groups' f functions), and diffuse functions on N, chalcogens and halogens. They were ranked by their free energy in ωB97M-V, the main method, less 8 kJ/mol for each bound water, which is our estimate of its gain from outer waters. The lowest was given outer waters, as were any close second and any likely form with one or two more bound waters, which may last only among outer ones. The lowest of those was then taken, by that method and the potential's vibrations, or by DFT's own where those were in doubt. It's used in every method. The model with no outer waters uses the form from which that cluster was begun, which needn't be its own lowest. Except under its clusters, a species is described below as it is with no outer waters.", "outer_waters": "The learned potential searched about 250 arrangements of the outer waters on that form, and B3LYP-D4 relaxed the whole of the likeliest cluster in which the solute keeps its protons and ligands. Its vibrations are from one-sided differences of DFT's forces, less the potential's estimate of their anharmonic error. A solute X has the chemical potential of X(H₂O)₁₂, less that of (H₂O)₁₂ at a twelfth of the liquid's concentration. One minimum so stands for the liquid's many arrangements. Bound waters may come off as it relaxes, which leaves more than 12 outer ones, and those further ones are subtracted at water's own chemical potential. The solute's conformation isn't searched again among the waters, so it may keep an inner hydrogen bond that they would really open. A free ligand, or an ion with only water's ligands, usually has the mean of two or three independent searches. Any CCSD(T) value with outer waters is ωB97M-V's, plus what CCSD(T) changes in the reaction without them, in which each proton is for this counted as H₃O⁺ less H₂O. There is none if a species has another form among the waters.", "free_energies": "All methods share the terms for nuclear motion: a rigid rotor with B3LYP-D4's unscaled harmonic vibrations, from differences of its forces, with Grimme's free-rotor entropy for modes under about 100 cm⁻¹. Small imaginary wavenumbers, which waters' nearly free turns often give, count as real. The terms include the spin's multiplicity and the symmetry number, which for a complex and its clusters is that of its donors on the nearest ideal polyhedron, halved if it's chiral and its ligand isn't. A linear complex has the whole molecule's, if that is larger. Other forms, conformers and orbital degeneracy aren't counted. Solutes are at 1 mol/L, and water is the pure liquid.", "energies": "Final energies are single points by PySCF, in the def2-TZVPD basis with density fitting, in SMD's continuum of water at 25 °C, with SMD18's radii for Br and I and at least 2 Å for each metal. Elements past Kr have def2's scalar-relativistic core potentials, and there is no other relativity, no spin–orbit coupling and no counterpoise correction. The second continuum is C-PCM, with 1.2 times the van der Waals radii (1.32 Å for H, and at least 2.4 Å for metals) and no surface tensions. The values in a vacuum are on the same structures. There most ions with two or more negative charges don't bind their last electrons, which only the basis holds in. Open shells are unrestricted. Several fillings of the centre's open shell were tried where its levels lie close.", "water": "With outer waters, a water molecule's chemical potential is the step from (H₂O)₁₂ to (H₂O)₁₃, by the means of about 16 searches of each. Without them, it's that of one molecule in the continuum, at 55.34 mol/L.", "protons": "With outer waters, the proton's chemical potential is calculated, as the step from (H₂O)₁₂ to H⁺(H₂O)₁₂. Without them it isn't calculated: its hydration free energy is −1112.5 kJ/mol, which Tissandier and colleagues derived from measurements (as given by Kelly, Cramer and Truhlar, J. Phys. Chem. B 111, 408).", "electrons": "The electron is at the standard hydrogen electrode, with H₂ gas at 1 bar calculated in the same method.", "properties": "Charges, spins and Wiberg's bond orders are of ωB97M-V's orbitals in SMD, in intrinsic atomic orbitals that are built on the free atoms' Hartree–Fock orbitals. The frontier levels are that calculation's too, where the lowest empty one is often a diffuse state, and the dipole is about the centre of mass.", "tests": "Of 464 species that were searched again with twice the starts, 13 came out over 14 kJ/mol lower with outer waters, which is 2.5 powers of ten in a constant, and 13 as much higher. The largest fall was 25 kJ/mol. Of 925 searches of outer waters on ions that had several, 1 ended over 25 kJ/mol above their middle one, or the lower of two. Such a stray is left out, but wouldn't be noticed in a complex with a ligand, which nearly always has only one. In 189 reactions with no outer waters, ωB97M-V/def2-QZVPPD was 2.9 kJ/mol from the main method on average (4.2% of their free energies' mean size). In 189 reactions with no outer waters, ωB97M-V by Psi4 was 0.9 kJ/mol from the main method on average (1.3% of their free energies' mean size).", "runs": "The runs below include those on rival forms, whose warnings needn't apply to the forms that are used."}, "results": [{"model": "with 12 outer waters", "equation": "[RuF₃(H₂O)₃]⁺ + e⁻ ⇌ [RuF₃(H₂O)₃]", "known_error": "Against 76 potentials that were measured, or follow from measured constants, ωB97M-V's values with 12 outer waters were 0.20 V off on average (34% of their mean size), with a mean error of +0.12. The other methods' average misses were: PBE0-D3(BJ) 0.19, r²SCAN-D4 0.31, CCSD(T) 0.08 (on 12). Between like-charged cases that differ only in the ion or the ligand, the 104 changes were off by 35% of their measured mean size, and 96% of the 83 of 0.2 V or more had the right sign. Within one oxidation state, the 46 changes were off by 14% of their measured mean size, and 100% of the 35 of 0.2 V or more had the right sign. The check of ωB97M-V, whose marks were 0.3 V, 50% and 85%, was passed. For the 4 with this case's charges, the mean error was +0.19. Too few have this ion or this ligand to give an error for those.", "scatter": "Independent searches of one solute's outer waters scatter by about 6 kJ/mol, which here is a standard deviation of about 0.08 in the value.", "standard potential against the hydrogen electrode, in V": {"ωB97M-V": 1.41, "PBE0-D3(BJ)": 1.04, "r²SCAN-D4": 0.61}, "agreement": "The 3 methods agree in sign, and span 0.80, or 57% of ωB97M-V's value. They share the structures and the model of the water, whose errors aren't in that spread."}, {"model": "with no outer waters", "equation": "[RuF₃(H₂O)₃]⁺ + e⁻ ⇌ [RuF₃(H₂O)₃]", "known_error": "Against 76 potentials that were measured, or follow from measured constants, ωB97M-V's values with no outer waters were 0.47 V off on average (83% of their mean size), with a mean error of +0.43. The other methods' average misses were: PBE0-D3(BJ) 0.36, r²SCAN-D4 0.27, LC-ωPBE-D3(BJ) 0.44, CCSD(T) 0.29 (on 12). Between like-charged cases that differ only in the ion or the ligand, the 104 changes were off by 29% of their measured mean size, and 99% of the 83 of 0.2 V or more had the right sign. Within one oxidation state, the 46 changes were off by 18% of their measured mean size, and 100% of the 35 of 0.2 V or more had the right sign. The check of ωB97M-V, whose marks were 0.3 V, 50% and 85%, was missed. For the 4 with this case's charges, the mean error was +0.48. Too few have this ion or this ligand to give an error for those.", "standard potential against the hydrogen electrode, in V": {"ωB97M-V": 1.43, "PBE0-D3(BJ)": 0.95, "r²SCAN-D4": 0.54, "LC-ωPBE-D3(BJ)": 1.13}, "agreement": "The 4 methods agree in sign, and span 0.89, or 62% of ωB97M-V's value. They share the structures and the model of the water, whose errors aren't in that spread.", "in_another_continuum": {"ωB97M-V in C-PCM": 1.71}}], "free_energy's_parts_kJ_per_mol, with H₂ as the reductant": {"ωB97M-V energy in a vacuum": 805.7, "ωB97M-V SMD solvation": 196.7, "the protons' cited hydration": -1112.5, "B3LYP-D4 nuclear motion, with spin and symmetry": -27.5, "total with no outer waters": -137.6, "ωB97M-V change to the model with outer waters": 1.2, "total with 12 outer waters": -136.4}, "species": [{"species": "[RuF₃(H₂O)₃]⁺", "spin": "triplet", "spins_tried": ["triplet", "singlet"], "ωB97M-V_⟨S²⟩": 2.007, "coordination_number": 6, "shape": "octahedral", "opposite_each_other": ["F and F", "F and H₂O", "H₂O and H₂O"], "bonds_to_the_centre": [{"donor": "F", "B3LYP-D4_lengths_Å": [1.869, 1.871, 1.913], "ωB97M-V_bond_orders": [0.65, 0.65, 0.56]}, {"donor": "H₂O", "B3LYP-D4_lengths_Å": [2.027, 2.031, 2.063], "ωB97M-V_bond_orders": [0.4, 0.4, 0.35]}], "ωB97M-V_charges_e": {"Ru": 1.87, "F, on average": -0.55, "H₂O, on average": 0.27}, "ωB97M-V_spin_on_the_centre": 1.65, "most_positive_proton": {"on": "O", "ωB97M-V_charge_e": 0.464, "B3LYP-D4_bond_length_Å": 0.976}, "ωB97M-V_levels_eV": {"highest filled": -11.339, "lowest empty": -2.314}, "ωB97M-V_dipole_D": 10.59, "ωB97M-V_SMD_solvation_energy_kJ_per_mol": -430.0, "B3LYP-D4_zero_point_energy_kJ_per_mol": 221.6, "symmetry_number": 2, "searched": {"relaxations by the learned potential": 352, "constitutions ranked by DFT": 14, "forms that DFT began to relax": 19}, "other_forms": [{"form": "[RuF₃(H₂O)₄]⁺", "spin": "singlet", "shape": "capped octahedral", "donors": {"F": 3, "H₂O": 4}, "free_energy_above_it_with_no_outer_waters_kJ_per_mol": {"ωB97M-V": 84.4, "PBE0-D3(BJ)": 106.7, "r²SCAN-D4": 100.5, "LC-ωPBE-D3(BJ)": 114.9}}], "B3LYP-D4_harmonic_wavenumbers_cm⁻¹": "161 173 184 197 205 214 218 226 228 242 251 275 426 440 454 555 558 565 572 607 611 812 876 893 1589 1596 1630 3669 3676 3689 3747 3752 3763", "B3LYP-D4_atoms_Å": "Ru 0.000 0.000 0.000; F -0.108 1.863 0.107; F 0.164 -1.862 -0.085; F -1.808 -0.104 -0.617; O 0.628 0.174 -1.920; O 1.944 0.130 0.677; O -0.666 -0.116 1.915; H -1.533 -0.546 2.049; H 0.029 -0.183 -2.604; H 2.648 -0.126 0.052; H 2.141 -0.305 1.528; H -0.049 -0.479 2.579; H 1.531 -0.137 -2.122", "its_clusters_with_outer_waters": [{"hydrogen_bonds_given_to_the_outer_waters": 6, "hydrogen_bonds_taken_from_them": 2, "ωB97M-V_charge_on_them_e": 0.62, "B3LYP-D4_bonds_to_the_centre_Å": {"F": [1.89, 1.932, 1.939], "H₂O": [2.009, 2.009, 2.009]}, "ωB97M-V_chemical_potential_less_that_with_no_outer_waters_kJ_per_mol": -50.0}], "the_first_cluster's_B3LYP-D4_atoms_Å": "Ru 0.000 0.000 0.000; F 1.198 1.521 -0.117; F -1.139 -1.551 0.170; F -0.703 0.308 -1.727; O 1.411 -1.206 -0.768; O 0.765 -0.268 1.838; O -1.464 1.138 0.773; H -1.738 0.893 1.721; H 1.463 -2.087 -0.264; H 1.774 -0.148 1.911; H 0.527 -1.149 2.296; H -1.378 2.146 0.709; H 2.355 -0.819 -0.814; O -1.199 3.733 0.680; H -0.394 3.821 1.236; H -1.900 4.202 1.160; O 1.205 3.175 2.037; H 0.769 2.669 2.741; H 1.249 2.550 1.280; O 3.831 2.590 2.746; H 2.928 2.943 2.564; H 3.974 2.732 3.695; O -4.334 0.656 4.927; H -4.152 1.234 5.684; H -3.547 0.743 4.343; O 3.338 0.057 2.011; H 3.762 -0.572 2.615; H 3.571 0.968 2.348; O -4.193 -2.063 5.389; H -4.279 -1.079 5.341; H -3.814 -2.242 6.263; O -2.099 0.501 3.211; H -1.310 0.711 3.736; H -2.171 -0.495 3.239; O -2.446 -2.168 3.291; H -2.988 -2.314 2.478; H -3.055 -2.256 4.067; O 3.798 -0.233 -0.671; H 3.800 -0.126 0.312; H 4.486 -0.889 -0.864; O 1.415 -3.440 0.580; H 2.298 -3.763 0.814; H 0.977 -3.233 1.436; O -3.638 -2.346 0.828; H -4.306 -1.656 0.693; H -2.810 -1.975 0.458; O 0.176 -2.529 2.923; H -0.799 -2.500 3.125; H 0.626 -2.698 3.765"}, {"species": "[RuF₃(H₂O)₃]", "spin": "doublet", "spins_tried": ["doublet"], "ωB97M-V_⟨S²⟩": 0.752, "coordination_number": 6, "shape": "octahedral", "opposite_each_other": ["F and F", "F and H₂O", "H₂O and H₂O"], "bonds_to_the_centre": [{"donor": "F", "B3LYP-D4_lengths_Å": [1.952, 1.976, 1.977], "ωB97M-V_bond_orders": [0.5, 0.45, 0.45]}, {"donor": "H₂O", "B3LYP-D4_lengths_Å": [2.095, 2.108, 2.108], "ωB97M-V_bond_orders": [0.31, 0.31, 0.31]}], "ωB97M-V_charges_e": {"Ru": 1.48, "F, on average": -0.69, "H₂O, on average": 0.19}, "ωB97M-V_spin_on_the_centre": 0.89, "most_positive_proton": {"on": "O", "ωB97M-V_charge_e": 0.445, "B3LYP-D4_bond_length_Å": 0.973}, "ωB97M-V_levels_eV": {"highest filled": -8.827, "lowest empty": -0.105}, "ωB97M-V_dipole_D": 13.07, "ωB97M-V_SMD_solvation_energy_kJ_per_mol": -233.3, "B3LYP-D4_zero_point_energy_kJ_per_mol": 214.7, "symmetry_number": 2, "searched": {"relaxations by the learned potential": 528, "constitutions ranked by DFT": 12, "forms that DFT began to relax": 14}, "B3LYP-D4_harmonic_wavenumbers_cm⁻¹": "52 80 120 144 161 163 175 188 195 208 212 235 390 407 417 482 485 508 529 594 604 734 745 763 1594 1597 1598 3715 3718 3718 3786 3787 3792", "B3LYP-D4_atoms_Å": "Ru 0.000 0.000 0.000; F 0.224 0.183 1.955; F -0.149 -0.238 -1.956; F -1.541 1.198 0.014; O -1.318 -1.622 0.278; O 1.649 -1.292 -0.032; O 1.248 1.677 -0.278; H -0.919 -2.379 0.742; H 1.575 2.033 0.567; H 1.537 -2.137 0.437; H 2.044 1.491 -0.805; H -1.638 -1.978 -0.569; H 2.494 -0.917 0.272", "its_clusters_with_outer_waters": [{"hydrogen_bonds_given_to_the_outer_waters": 6, "hydrogen_bonds_taken_from_them": 6, "ωB97M-V_charge_on_them_e": 0.15, "B3LYP-D4_bonds_to_the_centre_Å": {"F": [1.974, 1.993, 2.016], "H₂O": [2.042, 2.096, 2.115]}, "ωB97M-V_chemical_potential_less_that_with_no_outer_waters_kJ_per_mol": -55.9}], "the_first_cluster's_B3LYP-D4_atoms_Å": "Ru 0.000 0.000 0.000; F -0.178 0.277 1.966; F 0.189 -0.285 -1.987; F -1.394 1.356 -0.335; O -1.510 -1.475 0.132; O 1.434 -1.417 0.324; O 1.437 1.521 -0.117; H -1.151 -2.285 0.567; H 1.717 1.768 0.800; H 1.095 -2.224 0.795; H 2.282 1.224 -0.558; H -1.798 -1.748 -0.780; H 2.290 -1.109 0.739; O -0.100 1.812 -3.779; H -0.060 1.112 -3.096; H 0.151 2.644 -3.306; O 3.458 3.048 -2.782; H 3.171 2.495 -3.557; H 4.158 3.628 -3.117; O 3.696 -0.368 1.261; H 4.444 -0.930 1.514; H 3.956 0.080 0.423; O 2.480 1.364 -4.694; H 2.650 0.503 -4.257; H 1.527 1.530 -4.488; O 2.131 1.612 2.526; H 2.787 0.919 2.300; H 1.287 1.121 2.599; O 0.802 4.098 -2.530; H 1.738 3.824 -2.441; H 0.400 4.059 -1.631; O -1.968 -1.836 -2.493; H -1.760 -2.709 -2.861; H -1.140 -1.316 -2.579; O 3.774 0.804 -1.222; H 3.486 0.125 -1.878; H 3.865 1.640 -1.737; O 2.599 -0.904 -3.009; H 1.693 -0.810 -2.637; H 2.755 -1.855 -3.107; O -0.019 -3.293 1.526; H -0.169 -2.916 2.433; H 0.037 -4.256 1.616; O -0.665 3.928 -0.173; H -0.930 2.977 -0.198; H -0.134 4.013 0.633; O -0.490 -1.760 3.685; H -0.377 -0.965 3.113; H 0.210 -1.694 4.352"}], "run_times": ["a search by a learned potential (OrbMol-v2, with a cheap continuum), with single points and forces by B3LYP-D4 in C-PCM water in PySCF, 3 runs (13 to 16 atoms): 149 to 212 s each on 8 vCPUs (AMD EPYC, Intel Xeon).", "relaxation of the likeliest forms by B3LYP-D4 in C-PCM water, in PySCF, 4 runs (13 to 16 atoms): 407 to 1,075 s each on 8 vCPUs (AMD EPYC).", "a search by a learned potential (OrbMol-v2, with a cheap continuum), with single points by B3LYP-D4 in C-PCM water in PySCF, 3 runs (3 to 16 atoms): 18 to 225 s each on 8 vCPUs (AMD EPYC).", "relaxation of the likeliest forms by B3LYP-D4 in C-PCM water, in PySCF (3 atoms): 17 s on 4 vCPUs (AMD EPYC).", "vibrations by B3LYP-D4 in C-PCM water, in PySCF, 2 runs (2 to 3 atoms): 5 to 7 s each on 4 vCPUs (AMD EPYC).", "def2-TZVPD single points in PySCF, in four functionals in SMD water, and in ωB97M-V also in C-PCM and a vacuum, 13 runs (2 to 16 atoms): 5 to 494 s each on 4 vCPUs (AMD EPYC, Intel Xeon).", "vibrations by B3LYP-D4 in C-PCM water, in PySCF, 3 runs (13 to 16 atoms): 128 to 204 s each on 16 vCPUs (AMD EPYC).", "a search of outer waters by a learned potential (OrbMol-v2, with a cheap continuum), 2 runs (49 atoms): 696 to 1,220 s each on 32 vCPUs (AMD EPYC).", "relaxation with outer waters by B3LYP-D4 in C-PCM water, in PySCF, 2 runs (49 atoms): 938 to 1,157 s each on 16 vCPUs (AMD EPYC).", "vibrations with outer waters by B3LYP-D4 in C-PCM water, in PySCF, 6 runs (49 atoms): 1,075 to 1,620 s each on 32 vCPUs (AMD EPYC, Intel Xeon).", "def2-TZVPD single points in PySCF, in three functionals in SMD water, 2 runs (49 atoms): 1,142 to 1,323 s each on 16 vCPUs (AMD EPYC).", "relaxation by B3LYP-D4 in C-PCM water, in PySCF (2 atoms): 17 s on 4 vCPUs (AMD EPYC)."]}